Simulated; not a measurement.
{"formula": "SrCa2Sn3Te6", "space_group": "C2/m", "property": "electric field gradients and quadrupole couplings", "method": {"name": "r²SCAN+rVV10", "program": "dft", "known_error": "In our tests on 74 crystals, 83 quadrupole couplings of various elements lay typically 10% from the measured ones, and within 25% four times in five, though small ones can be far off."}, "notes": ["The gradients are for atoms at rest. Vzz is the tensor's principal value of largest size. A coupling is the size of eQVzz/h, for the isotope's tabulated quadrupole moment Q (Stone, IAEA, INDC(NDS)-0833, 2021). A site's number counts its element's sites in the structure's order.", "Spin–orbit coupling is left out, which can move the gradients at and beside Sn and Te. In our tests it moved some heavy elements' by next to nothing, and Bi's in Bi₂Se₃ by over half.", "The remaining notes are on the crystal's structure and ground state.", "The gap in r²SCAN+rVV10 is typically 20 to 30% too narrow, by our tests.", "With spin–orbit coupling a gap in r²SCAN+rVV10 is usually too narrow, so it needn't be nearer the real one than the gap without."], "caution": "Some of these results are doubtful; see the notes after them.", "structure": {"cell": {"a": 19.835, "b": 4.532, "c": 9.125, "beta": 103.71}, "sites": [["Sr", "2a", 0, 0, 0], ["Ca", "4i", 0.3321, 0, 0.6644], ["Sn", "2c", 0, 0, 0.5], ["Sn", "4i", 0.3328, 0, 0.168], ["Te", "4i", 0.1669, 0, 0.5839], ["Te", "4i", 0.1708, 0, 0.088], ["Te", "4i", 0.4974, 0, 0.7406]], "relaxed_in": "r²SCAN+rVV10", "starting_structure": "a calculated one from the Alexandria database"}, "values": {"sites": {"Sr": {"Vzz_1e21_V_per_m2": 0.9, "asymmetry": 0.74, "isotope": "87Sr", "quadrupole_coupling_size_MHz": 6.64, "highest_NQR_line_MHz": 1.06}, "Ca": {"Vzz_1e21_V_per_m2": -0.37, "asymmetry": 0.08, "Vzz_axis": "at 19° to its shortest bond (to Te)", "isotope": "43Ca", "quadrupole_coupling_size_MHz": 0.363, "highest_NQR_line_MHz": 0.078}, "Sn1": {"Vzz_1e21_V_per_m2": 2.59, "asymmetry": 0.48}, "Sn2": {"Vzz_1e21_V_per_m2": -1.73, "asymmetry": 0.94}, "Te1": {"Vzz_1e21_V_per_m2": 2.53, "asymmetry": 0.95}, "Te2": {"Vzz_1e21_V_per_m2": -1.91, "asymmetry": 0.89}, "Te3": {"Vzz_1e21_V_per_m2": 1.7, "asymmetry": 0.34}}}, "ground_state": {"method": "r²SCAN+rVV10", "program": "dft", "energy_above_hull_meV_per_atom": 58, "magnetic_order": "none"}, "notes_on_the_results": {"notes": ["Where the asymmetry is near 1, Vzz's sign and axis say little."]}, "run_times": {"this_property": ["r²SCAN+rVV10 single point with electric field gradients (12 atoms, 96 k-points): 13 s on 16 vCPUs (AMD EPYC)."]}}